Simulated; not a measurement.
{"formula": "NiAuZn", "space_group": "Cm", "property": "optical response and colour of a metal", "method": {"name": "r²SCAN", "program": "dft", "known_error": "In our tests on 21 metals, its reflectance near 633 nm missed the measured one by 4 percentage points in the median, but by 19 to 28 in copper, TiN and AuAl₂, and in an earlier test by 38 in VN."}, "notes": ["The spectrum is that of independent particles, without local fields or spin–orbit coupling. The free electrons' damping isn't calculated, but taken as 0.1 eV. The transitions between bands are smeared by 0.1 eV, and their lifetimes, which would smooth peaks and dips, are left out.", "A reflectance is a flat surface's at normal incidence, and the colour is that of its mirror reflection in daylight. They and ε are means over polarisations. The film is free-standing and has that mean ε, and the sunlight is AM1.5G. The sphere is far smaller than the wavelength, and a value for a range is a mean over photon energy. The dip is the lowest clear local minimum from 390 to 750 nm, and its place is only rough.", "r²SCAN puts the filled d bands of Au too high, so any transitions from them begin too low, in a true metal by some tenths of an eV.", "The lowest plasmon is taken as the first energy at which ε₁ rises through zero with an ε₂ under 2, or under 5 if that zero is sharp."], "values": {"unscreened_plasma_energy_of_free_electrons_eV": 5.12, "least_unscreened_plasma_energy_over_polarisations_eV": 3.79, "polarisation_of_plasmon_and_onset": "in the direction in which the crystal conducts best", "lowest_plasmon_eV": null, "interband_onset_eV": null, "reflectance_percent": {"450 nm": 55, "550 nm": 55, "633 nm": 59, "650 nm": 60}, "permittivity_at_633_nm": {"ε1": -5.4, "ε2": 18}, "dip_in_reflectance": {"wavelength_nm": 480, "reflectance_percent": 53}, "interband_ε2": {"0.5 eV": 59, "0.75 eV": 56, "1 eV": 49, "1.25 eV": 31, "1.5 eV": 24, "2 eV": 18, "3 eV": 14, "5 eV": 6.5}, "plasmonic_quality_−ε1/ε2_at_633_nm": 0.29, "colour_CIELAB": {"L*": 79, "a*": 2, "b*": 1, "C*": 2}, "sunlight_absorbed_by_an_opaque_piece_percent": 36, "daylight_through_a_10_nm_film_percent": 25, "width_of_hyperbolic_range_eV": 0.0, "absorption_of_a_small_sphere_in_water_um2_per_um3": {"400 to 700 nm": 16, "700 to 1350 nm": 4.7}, "mean_interband_ε2_from_800_to_2500_nm": 43}, "structure": {"cell": {"a": 8.38, "b": 3.812, "c": 5.4, "beta": 107.11}, "sites": [["Ni", "2a", 0, 0, 0], ["Ni", "2a", 0.3222, 0, 0.1606], ["Au", "2a", 0.3412, 0, 0.6841], ["Au", "2a", 0.6488, 0, 0.3259], ["Zn", "2a", 0.6769, 0, 0.8618], ["Zn", "2a", 0.9809, 0, 0.4696]], "relaxed_in": "r²SCAN", "starting_structure": "a calculated one from the Alexandria database"}, "ground_state": {"method": "r²SCAN", "program": "dft", "energy_above_hull_meV_per_atom": 41, "magnetic_order": "none"}, "notes_on_the_results": {"notes": ["The free electrons' plasma energy is 5.12 eV (6.2 at 7° from a, 5.1 along b and 3.8 nearly perpendicular to the ab plane). The plasmon is given for light polarised in the direction in which the crystal conducts best. That polarisation's ε₁ first rises through zero at 9.34 eV, but with an ε₂ of 2.7 that is too damped to count as a plasmon. With such a loss a zero counts only if its width is under a fifth of its energy, and this one's width is more than that energy. That polarisation has no plasmon up to 24 eV.", "For light polarised in the direction in which the crystal conducts best, the ε₂ of the transitions between bands is already over 1 at 0.3 eV, the lowest energy that is looked at, so no onset is given.", "At 633 nm, depending on the polarisation, the reflectance runs from 57 to 60%, a contrast of 3 points.", "The absorption of a small sphere of it in water has no strong, clear peak between 0.5 and 5 eV, but rises to 72 μm² per μm³ by 5 eV. The sphere's plasmon needs ε₁ near −3.5 and a small ε₂.", "From 0.46 eV to 0.81 eV, ε₁ is negative for one polarisation and positive for another. But to count as hyperbolic it has to be larger in size than ε₂ in both, and no such range is 0.05 eV wide. Within that stretch it comes nearest at 0.56 eV, where ε is −90 + 63i at 9° from a and 10 + 85i nearly perpendicular to the ab plane."]}, "run_times": {"this_property": ["r²SCAN single point with independent-particle optics (6 atoms, 810 k-points, 87 bands, k·p interpolation between the k-points): 4.0 min on 4 vCPUs (Intel Xeon)."]}}